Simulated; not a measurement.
{"formula": "Na2MgHfSe4", "space_group": "P2/m", "property": "relaxed structure and formation energy", "method": {"name": "r²SCAN", "program": "dft", "known_error": "On compounds other than oxides and halides in our tests, it missed measured formation enthalpies by 0.06 eV per atom and volumes by 1.6% on average. Its competing phases and elements may have used any of our builds. Put on one zero, their energies agreed within 0.13 meV per atom in nine of ten, but about one magnetic run in fifty ended in another state."}, "notes": ["A learned potential took the relaxation's first steps, and DFT finished it. No distortion of lower symmetry was looked for, except any that an order of spins or orbitals brings, so the crystal may be unstable against one.", "The values with spin–orbit coupling rest on a further run, with no atom moved. All the others leave it out.", "The hull is built from a list of measured and predicted phases of these elements, in the same method. Most of those were relaxed by a learned potential and then loosely by DFT, which in a few left the potential's cell as it was.", "In our tests the cohesive energies of 22 transition metals missed by 0.4 eV per atom on average, and a compound carries its elements' errors in proportion.", "A label such as Na1 counts that element's sites, in the structure's order.", "The formation energy is relative to bcc Na, hcp Mg, hcp Hf and trigonal Se.", "Our list of phases has no other structure of this formula, so none was compared.", "The gap in r²SCAN is typically 20 to 30% too narrow, by our tests.", "With spin–orbit coupling a gap in r²SCAN is usually too narrow, so it needn't be nearer the real one than the gap without."], "structure": {"cell": {"a": 6.803, "b": 3.915, "c": 7.227, "beta": 108.13}, "sites": [["Na", "1a", 0, 0, 0], ["Na", "1e", 0.5, 0.5, 0], ["Mg", "1f", 0, 0.5, 0.5], ["Hf", "1g", 0.5, 0, 0.5], ["Se", "2m", 0.2457, 0, 0.7159], ["Se", "2n", 0.2671, 0.5, 0.279]], "relaxed_in": "r²SCAN", "before_relaxation": {"source": "a calculated one from the Alexandria database", "space_group": "P2/m", "cell": {"a": 6.845, "b": 3.932, "c": 7.312, "beta": 107.99}, "sites": [["Na", "1a", 0, 0, 0], ["Na", "1e", 0.5, 0.5, 0], ["Mg", "1f", 0, 0.5, 0.5], ["Hf", "1g", 0.5, 0, 0.5], ["Se", "2m", 0.2453, 0, 0.7144], ["Se", "2n", 0.2684, 0.5, 0.2806]]}}, "values": {"formation_energy_eV_per_atom": -1.51, "energy_above_hull_meV_per_atom": 10, "cohesive_energy_eV_per_atom": 4.05, "band_gap_eV": 1.27, "gap_is_direct": true, "least_direct_gap_eV": 1.27, "density_g_per_cm3": 5.13, "volume_Å3_per_atom": 22.86, "magnetic_order": "none", "formation_energy_with_spin_orbit_eV_per_atom": -1.508, "band_gap_with_spin_orbit_eV": 1.14, "least_direct_gap_with_spin_orbit_eV": 1.14, "dimensions_of_bonding": 3, "is_polar": false, "nearest_neighbours_Å": {"Hf–Se": 2.67, "Mg–Se": 2.73, "Na–Se": 2.93}, "neighbours": {"Na1": "6 Se (4 at 2.99 and 2 at 3.02 Å) [NaSe₆ octahedron, angles 82 to 98°]", "Na2": "6 Se (2 at 2.93 and 4 at 2.97 Å) [NaSe₆ octahedron, angles 81 to 99°]", "Mg": "6 Se (4 at 2.73 and 2 at 2.77 Å) [MgSe₆ octahedron, angles 86 to 94°]", "Hf": "6 Se (2 at 2.67 and 4 at 2.71 Å) [HfSe₆ octahedron]", "Se1": "1 Hf at 2.67 Å, 2 Mg at 2.73 Å and 3 Na (2 at 2.97 and 1 at 3.02 Å)", "Se2": "2 Hf at 2.71 Å, 1 Mg at 2.77 Å and 3 Na (1 at 2.93 and 2 at 2.99 Å)"}, "shortest_distances_of_other_pairs_Å": {"Na–Na": 3.91, "Mg–Mg": 3.91, "Hf–Hf": 3.91, "Mg–Hf": 3.92}, "lowest_mixture_of_other_formulas": [{"formula": "Na2HfSe3", "space_group": "C2/m", "share_of_atoms": 0.75, "formation_energy_eV_per_atom": -1.535, "structure_is_by_analogy": true}, {"formula": "MgSe", "space_group": "P6_3mc", "share_of_atoms": 0.25, "formation_energy_eV_per_atom": -1.473, "structure_is_from": "the Materials Project"}], "energy_above_that_mixture_meV_per_atom": 10}, "notes_on_the_results": {"notes": ["Through its 6 Se, Na1 shares edges with 6 Na, 4 Mg and 2 Hf, and corners with 6 Hf. Through its 6 Se, Na2 shares edges with 6 Na, 2 Mg and 4 Hf, and corners with 6 Mg. Through its 6 Se, Mg shares edges with 6 Na, 2 Mg and 4 Hf, and corners with 6 Na. Through its 6 Se, Hf shares edges with 6 Na, 4 Mg and 2 Hf, and corners with 6 Na.", "The MgSe in the mixture lies 11 meV per atom below a measured form, which is in space group Fm-3m (COD 9008673).", "No moments survive from a start with parallel spins.", "The band gap is direct, at Γ."]}, "run_times": {"relaxation_and_ground_state": ["The learned potential PET-MAD, first guess at the structure, which DFT may not use (8 atoms): 9 s on 4 vCPUs (Intel Xeon).", "r²SCAN single point, 3 runs (8 atoms): from 5 s (32 k-points) to 30 s (54 k-points, spin-polarised) on 4 vCPUs (Intel Xeon), summing to 50 s.", "r²SCAN relaxation (8 atoms, 54 k-points, 5 steps): 10 s on 4 vCPUs (Intel Xeon).", "r²SCAN single point with band energies, 2 runs (8 atoms, 54 k-points): 7 s (bands at 5 k-points) and 20 s (bands at 127 k-points) on 4 vCPUs (Intel Xeon).", "r²SCAN+SOC single point with band energies (8 atoms, 32 k-points, bands at 11 k-points): 15 s on 4 vCPUs (Intel Xeon).", "r²SCAN+SOC single point with band energies (8 atoms, 32 k-points, with a search for the band edges over many further k-points): 13 s on 16 vCPUs (Intel Xeon).", "Together these used 11 vCPU-minutes."]}}